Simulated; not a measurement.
{"formula": "C8H21O4PS", "space_group": "P-1", "property": "band gap", "method": {"name": "HSE06, without phonons or spin–orbit coupling, but for the values that name the coupling", "program": "dft", "known_error": "In our tests on crystals of molecules or rare-gas atoms, HSE06's gap was 2 to 4.6 eV narrower than our G₀W₀'s and 3.8 narrower than one measured band gap, though 0.3 above one edge of absorption."}, "notes": ["Coordinates of k are in the reciprocal axes of the conventional cell."], "values": {"band_gap_eV": 7.13, "gap_type": "indirect", "valence_top_at": "zone-boundary point k = (−0.5, 0.5, 0.5)", "conduction_bottom_at": "zone-boundary point k = (0.5, 0, 0)", "least_direct_gap_eV": 7.18, "least_direct_gap_at": "zone-boundary point k = (0.5, 0, 0)", "band_gap_with_spin_orbit_eV": 7.13}, "structure": {"cell": {"a": 8.075, "b": 8.851, "c": 9.424, "alpha": 91.01, "beta": 109.32, "gamma": 112.65}, "sites": [["C", "2i", 0.1011, 0.2519, 0.1436], ["C", "2i", 0.0997, 0.3694, 0.4386], ["C", "2i", 0.155, 0.972, 0.7177], ["C", "2i", 0.2231, 0.6861, 0.842], ["C", "2i", 0.2174, 0.4305, 0.1307], ["C", "2i", 0.2755, 0.3372, 0.526], ["C", "2i", 0.2855, 0.0928, 0.8668], ["C", "2i", 0.3795, 0.72, 0.7747], ["H", "2i", 0, 0.1807, 0.0308], ["H", "2i", 0.0056, 0.3479, 0.5042], ["H", "2i", 0.0366, 0.0053, 0.655], ["H", "2i", 0.1256, 0.4961, 0.0884], ["H", "2i", 0.1423, 0.5525, 0.8337], ["H", "2i", 0.1414, 0.4974, 0.417], ["H", "2i", 0.1934, 0.1883, 0.1951], ["H", "2i", 0.2343, 0.9715, 0.6434], ["H", "2i", 0.2042, 0.0998, 0.9369], ["H", "2i", 0.2356, 0.2092, 0.5445], ["H", "2i", 0.2827, 0.7423, 0.9622], ["H", "2i", 0.2882, 0.4303, 0.0501], ["H", "2i", 0.319, 0.669, 0.6536], ["H", "2i", 0.3265, 0.5022, 0.2402], ["H", "2i", 0.354, 0.2166, 0.8419], ["H", "2i", 0.3517, 0.417, 0.6371], ["H", "2i", 0.3756, 0.3632, 0.466], ["H", "2i", 0.3991, 0.0566, 0.9329], ["H", "2i", 0.4681, 0.8524, 0.7883], ["H", "2i", 0.4744, 0.6619, 0.8334], ["H", "2i", 0.5, 0.8567, 0.4874], ["P", "2i", 0.0449, 0.7608, 0.7444], ["O", "2i", 0.0506, 0.7292, 0.268], ["O", "2i", 0.3112, 0.88, 0.1795], ["O", "2i", 0.289, 1.0064, 0.4001], ["O", "2i", 0.3729, 0.7685, 0.4192], ["S", "2i", 0.2478, 0.8505, 0.3078]], "relaxed_in": "r²SCAN+rVV10", "starting_structure": "a measured one from the Crystallography Open Database"}, "ground_state": {"method": "r²SCAN+rVV10", "program": "dft", "energy_above_hull_meV_per_atom": 115, "band_gap_eV": 5.89, "magnetic_order": "none"}, "notes_on_the_results": {"notes": ["Spin–orbit coupling doesn't change the gap in r²SCAN on this structure, and so is taken not to change HSE06's.", "The remaining notes are on the crystal's structure and ground state.", "Its volume ends 5% smaller than in the measured structure from which it began. The calculation leaves out thermal and zero-point expansion."]}, "run_times": {"this_property": ["HSE06 single point with band energies (70 atoms, 12 k-points, bands at 6 k-points): 40 s on 16 vCPUs (Intel Xeon).", "r²SCAN single point, 2 runs (70 atoms): 15 s (18 k-points) and 21 s (80 k-points) on 16 vCPUs (Intel Xeon).", "r²SCAN single point with band energies, 3 runs (70 atoms, 18 k-points): from 17 s (bands at 30 k-points) to 58 s (bands at 98 k-points) on 16 vCPUs (Intel Xeon), summing to 1.8 min.", "r²SCAN+SOC single point with band energies (70 atoms, 18 k-points, with a search for the band edges over many further k-points): 23 s on 16 vCPUs (Intel Xeon).", "Together these used 55 vCPU-minutes.", "Of these, the runs added for a study of the band edges with spin–orbit coupling (methods run: r²SCAN, r²SCAN+SOC) used 45 vCPU-minutes.", "A calculation may also rest on runs that weren't added for it."]}}